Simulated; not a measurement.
{"material": "amorphous MgTiO₃ on Si", "family": "amorphous insulators on silicon, germanium and other cubic channels", "design": {"channel": "Si", "host": "Mg", "guest": "Ti", "share": 0.5, "nitrogen": 0}, "what": "one periodic stack of amorphous MgTiO₃ and Si(001), with two interfaces", "formula": "Mg25Ti25O91Si88", "method": "A stack is periodic, with two abrupt interfaces on Si(001), and has no native oxide, interlayer, hydrogen or fixed charge. The insulator has just enough extra anions to take the electrons of the faces' cut bonds. The insulator was melted and quenched between the faces by the learned potential PET-MAD, with every mass set to 25 u, under restraints that keep the channel whole, its back bonds free of anions, the anions apart and the film unpolarised. Then r²SCAN relaxed it for up to about eight steps at one k-point, with the channel's inner planes held, and lined up the two sides by the potentials at their atoms. The insulator's edges are medians over 6 cells of the glass alone, which PET-MAD quenched and r²SCAN relaxed. They are from PBE0 with 1/ε∞ of exact exchange, in one snapshot of PET-MAD's zero-point and 300 K vibrations. The channel's edges are HSE06's at r²SCAN's lattice, with the valence edge raised as spin–orbit coupling raises r²SCAN's. The code is our DFT code, but for the channel's lattice and spin–orbit shift and the glass's ε∞, which are VASP's.", "check_against_measurements": {"summary": "This method failed its check, against internal photoemission from one group on 12 channels and photoemission from seven groups on silicon. Between channels, a change in the insulator's conduction edge over the channel's valence edge was 0.68 eV off (root mean square), where 0.5 was allowed and predicting no change gives 0.70. A change of insulator was 0.69 eV off for electrons, against 0.64, and 0.87 for holes, against 0.92. Without silica, both were about twice as far off as predicting no change. Against internal photoemission, the conduction edges of insulators other than silica lay 0.5 eV too low on silicon, on average, and 0.5 eV too high on germanium. Barriers for holes were 0.7 eV too high on average, and Al₂O₃'s and HfO₂'s on silicon 0.9 to 2.3 eV too high. Nine of the alloy channels weren't compared, SiGe among them. The channel's gap, which the barrier for electrons subtracts, is unchecked, as are the density, the permittivity and the bonds.", "properties": {}}, "caveats": ["The potential feels no long-range field, and it sets where the ions near the interface end up, and so the interface's dipole. Melting eight pairs again in r²SCAN moved their mean barriers by up to 0.7 eV, and the standard errors leave that out.", "A stack has a gap if r²SCAN gives it over 0.3 eV at its one k-point. The others are averaged in, and the mean is unsound if they are the majority.", "By our own rule, a cell is partly crystallised if its cations' strongest Bragg peak is over half a perfect crystal's. Glassy ones have 0.15 to 0.4 of it, and some lie between.", "The hybrid's gaps of these glasses can miss those of real films by about 2 eV either way. Silica's is 9.9 eV against a measured 8.9 (Afanas'ev and Stesmans, 2000)."], "against_photoemission": "This very pair wasn't compared. In the check's MgO on Si, the insulator's conduction edge over the channel's valence edge is 0.80 eV below one group's measured value, and the barrier for holes is 0.31 eV above what follows from that group's gap of the insulator. In the check's TiO₂ on Si, the barrier for holes is 1.13 eV above one group's measured value. This design may miss by another amount.", "this_stack": {"electron_barrier_ev": 0.966, "hole_barrier_ev": 3.153, "r2scan_gap_at_one_k_point_ev": 1.018}, "mean_of_all_stacks": {"electron_barrier_ev": 0.495, "hole_barrier_ev": 3.624, "percent_with_a_gap": 60.0}, "partly_crystallised": false, "strongest_bragg_peak_of_the_cations": 0.363, "mean_atom_of_the_channel_faces": {"bonds_to_insulator_anions": 2.0, "bonds_to_insulator_cations": 0.062, "bonds_along_the_face": 0.0, "share_with_under_four_bonds": 0.0}, "largest_force_left_ev_angstrom": 0.084, "quench_ps": 13.8, "structure_from_learned_potential": {"lattice_angstrom": [[10.88, 0.0, 0.0], [0.0, 10.88, 0.0], [0.0, 0.0, 30.517]], "sites_fractional": [["Si", 0.9624, 0.9881, 0.4523], ["Si", 0.2532, 0.2818, 0.4514], ["Si", 0.0177, 0.5205, 0.4421], ["Si", 0.2186, 0.7314, 0.4514], ["Si", 0.5128, 0.0117, 0.4368], ["Si", 0.7137, 0.2141, 0.4511], ["Si", 0.4717, 0.477, 0.4501], ["Si", 0.7613, 0.7761, 0.4473], ["Si", 0.1262, 0.3797, 0.3992], ["Si", 0.3634, 0.1343, 0.4041], ["Si", 0.1159, 0.8808, 0.4076], ["Si", 0.3708, 0.6287, 0.4062], ["Si", 0.617, 0.369, 0.4062], ["Si", 0.8657, 0.1257, 0.4032], ["Si", 0.6312, 0.8768, 0.3966], ["Si", 0.8683, 0.6293, 0.4032], ["Si", 0.9976, 0.249, 0.358], ["Si", 0.2449, 0.0002, 0.3598], ["Si", 0.9985, 0.7528, 0.3586], ["Si", 0.2539, 0.5046, 0.3567], ["Si", 0.4957, 0.2496, 0.3577], ["Si", 0.754, 0.0026, 0.3544], ["Si", 0.4979, 0.7472, 0.3579], ["Si", 0.7452, 0.4967, 0.3597], ["Si", 0.125, 0.125, 0.3119], ["Si", 0.375, 0.375, 0.3119], ["Si", 0.125, 0.625, 0.3119], ["Si", 0.375, 0.875, 0.3119], ["Si", 0.625, 0.125, 0.3119], ["Si", 0.875, 0.375, 0.3119], ["Si", 0.625, 0.625, 0.3119], ["Si", 0.875, 0.875, 0.3119], ["Si", 0.0, 0.0, 0.2674], ["Si", 0.25, 0.25, 0.2674], ["Si", 0.0, 0.5, 0.2674], ["Si", 0.25, 0.75, 0.2674], ["Si", 0.5, 0.0, 0.2674], ["Si", 0.75, 0.25, 0.2674], ["Si", 0.5, 0.5, 0.2674], ["Si", 0.75, 0.75, 0.2674], ["Si", 0.125, 0.375, 0.2228], ["Si", 0.375, 0.125, 0.2228], ["Si", 0.125, 0.875, 0.2228], ["Si", 0.375, 0.625, 0.2228], ["Si", 0.625, 0.375, 0.2228], ["Si", 0.875, 0.125, 0.2228], ["Si", 0.625, 0.875, 0.2228], ["Si", 0.875, 0.625, 0.2228], ["Si", 0.0, 0.25, 0.1783], ["Si", 0.25, 0.0, 0.1783], ["Si", 0.0, 0.75, 0.1783], ["Si", 0.25, 0.5, 0.1783], ["Si", 0.5, 0.25, 0.1783], ["Si", 0.75, 0.0, 0.1783], ["Si", 0.5, 0.75, 0.1783], ["Si", 0.75, 0.5, 0.1783], ["Si", 0.125, 0.125, 0.1337], ["Si", 0.375, 0.375, 0.1337], ["Si", 0.125, 0.625, 0.1337], ["Si", 0.375, 0.875, 0.1337], ["Si", 0.625, 0.125, 0.1337], ["Si", 0.875, 0.375, 0.1337], ["Si", 0.625, 0.625, 0.1337], ["Si", 0.875, 0.875, 0.1337], ["Si", 0.0023, 0.0019, 0.089], ["Si", 0.2494, 0.2484, 0.0899], ["Si", 0.0055, 0.4982, 0.0896], ["Si", 0.2486, 0.7495, 0.0889], ["Si", 0.5044, 0.9988, 0.0892], ["Si", 0.7498, 0.248, 0.0877], ["Si", 0.5049, 0.4994, 0.0878], ["Si", 0.7497, 0.7461, 0.0889], ["Si", 0.1287, 0.3721, 0.044], ["Si", 0.3793, 0.1281, 0.0468], ["Si", 0.1287, 0.8804, 0.0442], ["Si", 0.3778, 0.6276, 0.0446], ["Si", 0.6313, 0.3754, 0.0412], ["Si", 0.8801, 0.1249, 0.0429], ["Si", 0.6238, 0.8686, 0.0436], ["Si", 0.8812, 0.6221, 0.0461], ["Si", 0.9883, 0.2688, 0.9977], ["Si", 0.274, 0.9915, 0.0013], ["Si", 0.9884, 0.7654, 0.0026], ["Si", 0.2763, 0.4783, 0.0024], ["Si", 0.4835, 0.264, 0.9996], ["Si", 0.774, 0.9723, 0.0028], ["Si", 0.4749, 0.7707, 0.997], ["Si", 0.7828, 0.4822, 0.9988], ["Ti", 0.3092, 0.2874, 0.636], ["Ti", 0.7724, 0.7623, 0.762], ["O", 0.4341, 0.1204, 0.7322], ["O", 0.5996, 0.3567, 0.7274], ["Mg", 0.9022, 0.2987, 0.9107], ["Ti", 0.9354, 0.6186, 0.6837], ["O", 0.6685, 0.636, 0.749], ["O", 0.5482, 0.4625, 0.8973], ["O", 0.2, 0.3669, 0.7307], ["Ti", 0.014, 0.3708, 0.7179], ["O", 0.7529, 0.8684, 0.7216], ["O", 0.0897, 0.5218, 0.6869], ["O", 0.8234, 0.7045, 0.6469], ["O", 0.5332, 0.915, 0.5495], ["O", 0.1503, 0.1599, 0.7764], ["O", 0.6099, 0.1068, 0.4626], ["Ti", 0.6222, 0.118, 0.9116], ["Mg", 0.2053, 0.1648, 0.5507], ["Ti", 0.2129, 0.7692, 0.6712], ["O", 0.9299, 0.9841, 0.6574], ["O", 0.0004, 0.2406, 0.6849], ["O", 0.4964, 0.9872, 0.6287], ["O", 0.755, 0.0046, 0.8715], ["Ti", 0.1472, 0.6417, 0.914], ["Mg", 0.1777, 0.7327, 0.5644], ["O", 0.1681, 0.2476, 0.4936], ["Mg", 0.8302, 0.8941, 0.919], ["Ti", 0.6066, 0.8539, 0.8599], ["O", 0.4882, 0.2609, 0.661], ["O", 0.8487, 0.1018, 0.7813], ["O", 0.5259, 0.1851, 0.9575], ["O", 0.6393, 0.412, 0.8112], ["O", 0.6888, 0.8732, 0.8056], ["Ti", 0.837, 0.9761, 0.8209], ["Ti", 0.9196, 0.8433, 0.6263], ["O", 0.8828, 0.3726, 0.9827], ["O", 0.7242, 0.0111, 0.955], ["O", 0.0037, 0.0322, 0.837], ["O", 0.9336, 0.6982, 0.7364], ["O", 0.0214, 0.5819, 0.8795], ["O", 0.3491, 0.5462, 0.7976], ["Ti", 0.2739, 0.2232, 0.7449], ["Mg", 0.9769, 0.2588, 0.4976], ["Ti", 0.9586, 0.5011, 0.5476], ["Ti", 0.0596, 0.8082, 0.7606], ["O", 0.2273, 0.9303, 0.6643], ["O", 0.5477, 0.2108, 0.8654], ["O", 0.0323, 0.9472, 0.7381], ["O", 0.2509, 0.7739, 0.5017], ["Mg", 0.4706, 0.0869, 0.5725], ["O", 0.8616, 0.8793, 0.4665], ["O", 0.4839, 0.757, 0.8497], ["Mg", 0.0986, 0.0666, 0.6583], ["Ti", 0.0006, 0.1846, 0.8048], ["O", 0.285, 0.3086, 0.8809], ["O", 0.1519, 0.3501, 0.6183], ["Ti", 0.1209, 0.9106, 0.8597], ["Ti", 0.6532, 0.5911, 0.5331], ["O", 0.1115, 0.5598, 0.5599], ["O", 0.8808, 0.8663, 0.9846], ["O", 0.2399, 0.0508, 0.9547], ["Ti", 0.7384, 0.2819, 0.5619], ["O", 0.3436, 0.8071, 0.5783], ["O", 0.7366, 0.2362, 0.9098], ["O", 0.1153, 0.6236, 0.4599], ["O", 0.6982, 0.108, 0.6894], ["O", 0.2433, 0.0381, 0.8694], ["Mg", 0.3476, 0.9313, 0.9147], ["Mg", 0.6984, 0.8509, 0.5436], ["O", 0.2018, 0.7241, 0.7301], ["O", 0.6278, 0.1643, 0.5677], ["O", 0.3609, 0.447, 0.6411], ["O", 0.0733, 0.1192, 0.5928], ["Mg", 0.3722, 0.4403, 0.9169], ["O", 0.2237, 0.6548, 0.6261], ["O", 0.3475, 0.2143, 0.587], ["Mg", 0.2554, 0.5459, 0.7373], ["O", 0.3818, 0.3737, 0.9827], ["O", 0.2284, 0.7904, 0.8955], ["O", 0.8653, 0.5722, 0.8073], ["O", 0.2326, 0.5281, 0.9547], ["O", 0.7409, 0.5554, 0.9575], ["O", 0.9508, 0.51, 0.618], ["O", 0.3744, 0.883, 0.9839], ["Mg", 0.3768, 0.0247, 0.6764], ["O", 0.9855, 0.8471, 0.8888], ["O", 0.5116, 0.7124, 0.9516], ["Ti", 0.6504, 0.3612, 0.8672], ["Mg", 0.7527, 0.4704, 0.7613], ["Ti", 0.9541, 0.4588, 0.8333], ["Mg", 0.9745, 0.0007, 0.5592], ["Mg", 0.4908, 0.4437, 0.7757], ["O", 0.7295, 0.7559, 0.8884], ["O", 0.3184, 0.0337, 0.5328], ["O", 0.3641, 0.3787, 0.4655], ["O", 0.5384, 0.5311, 0.494], ["O", 0.12, 0.4694, 0.8094], ["O", 0.4408, 0.7689, 0.664], ["O", 0.0418, 0.7568, 0.664], ["O", 0.675, 0.4432, 0.5674], ["Ti", 0.5725, 0.1983, 0.7084], ["Mg", 0.8506, 0.0228, 0.7154], ["O", 0.2736, 0.5556, 0.8762], ["O", 0.0123, 0.2704, 0.8556], ["O", 0.9444, 0.3376, 0.7759], ["O", 0.8708, 0.4711, 0.7081], ["O", 0.9683, 0.4491, 0.4856], ["Ti", 0.1251, 0.5147, 0.6229], ["Mg", 0.894, 0.7048, 0.8573], ["O", 0.935, 0.3356, 0.5555], ["O", 0.5182, 0.9737, 0.8936], ["O", 0.035, 0.2279, 0.9492], ["O", 0.7818, 0.2524, 0.4969], ["Mg", 0.3759, 0.1792, 0.8473], ["Mg", 0.7484, 0.566, 0.6144], ["Ti", 0.3804, 0.891, 0.5214], ["O", 0.824, 0.4189, 0.8712], ["O", 0.4343, 0.5334, 0.7187], ["Mg", 0.7195, 0.0746, 0.6232], ["O", 0.2558, 0.1713, 0.6798], ["O", 0.3589, 0.2981, 0.7944], ["O", 0.1655, 0.8145, 0.8128], ["O", 0.8067, 0.2315, 0.6127], ["Mg", 0.3189, 0.6996, 0.8372], ["O", 0.0315, 0.8383, 0.581], ["O", 0.6091, 0.6969, 0.5772], ["Mg", 0.6267, 0.6207, 0.9177], ["Ti", 0.503, 0.4397, 0.6749], ["Ti", 0.4817, 0.8229, 0.6091], ["O", 0.6924, 0.7342, 0.4927], ["Mg", 0.5549, 0.6727, 0.7009], ["O", 0.8275, 0.606, 0.5466], ["Mg", 0.1749, 0.1765, 0.9108], ["Ti", 0.2626, 0.4326, 0.8317], ["O", 0.059, 0.7008, 0.9623], ["O", 0.9877, 0.0628, 0.4981], ["Mg", 0.9818, 0.2681, 0.6155], ["O", 0.9117, 0.8211, 0.8037], ["O", 0.6154, 0.5446, 0.657], ["O", 0.4431, 0.9076, 0.4657], ["O", 0.8048, 0.9353, 0.5855]]}, "structure_after_r2scan": {"lattice_angstrom": [[10.88, 0.0, 0.0], [0.0, 10.88, 0.0], [0.0, 0.0, 30.517]], "sites_fractional": [["Si", 0.962, 0.9887, 0.4507], ["Si", 0.2538, 0.2839, 0.449], ["Si", 0.0167, 0.5233, 0.4399], ["Si", 0.2183, 0.7315, 0.4493], ["Si", 0.513, 0.0142, 0.4347], ["Si", 0.714, 0.2142, 0.4486], ["Si", 0.4719, 0.4769, 0.4485], ["Si", 0.7607, 0.7773, 0.4457], ["Si", 0.1256, 0.3818, 0.3979], ["Si", 0.3621, 0.1357, 0.4033], ["Si", 0.1161, 0.8821, 0.407], ["Si", 0.3714, 0.6295, 0.4058], ["Si", 0.6173, 0.3701, 0.4052], ["Si", 0.8664, 0.1262, 0.4019], ["Si", 0.6302, 0.8776, 0.3955], ["Si", 0.8667, 0.6307, 0.4021], ["Si", 0.9983, 0.2495, 0.3572], ["Si", 0.2454, 0.0005, 0.359], ["Si", 0.9989, 0.7534, 0.358], ["Si", 0.255, 0.5056, 0.356], ["Si", 0.496, 0.2496, 0.3572], ["Si", 0.7541, 0.0021, 0.3536], ["Si", 0.4977, 0.747, 0.3571], ["Si", 0.7452, 0.4968, 0.3588], ["Si", 0.125, 0.125, 0.3119], ["Si", 0.375, 0.375, 0.3119], ["Si", 0.125, 0.625, 0.3119], ["Si", 0.375, 0.875, 0.3119], ["Si", 0.625, 0.125, 0.3119], ["Si", 0.875, 0.375, 0.3119], ["Si", 0.625, 0.625, 0.3119], ["Si", 0.875, 0.875, 0.3119], ["Si", 0.0, 0.0, 0.2674], ["Si", 0.25, 0.25, 0.2674], ["Si", 0.0, 0.5, 0.2674], ["Si", 0.25, 0.75, 0.2674], ["Si", 0.5, 0.0, 0.2674], ["Si", 0.75, 0.25, 0.2674], ["Si", 0.5, 0.5, 0.2674], ["Si", 0.75, 0.75, 0.2674], ["Si", 0.125, 0.375, 0.2228], ["Si", 0.375, 0.125, 0.2228], ["Si", 0.125, 0.875, 0.2228], ["Si", 0.375, 0.625, 0.2228], ["Si", 0.625, 0.375, 0.2228], ["Si", 0.875, 0.125, 0.2228], ["Si", 0.625, 0.875, 0.2228], ["Si", 0.875, 0.625, 0.2228], ["Si", 0.0, 0.25, 0.1783], ["Si", 0.25, 0.0, 0.1783], ["Si", 0.0, 0.75, 0.1783], ["Si", 0.25, 0.5, 0.1783], ["Si", 0.5, 0.25, 0.1783], ["Si", 0.75, 0.0, 0.1783], ["Si", 0.5, 0.75, 0.1783], ["Si", 0.75, 0.5, 0.1783], ["Si", 0.125, 0.125, 0.1337], ["Si", 0.375, 0.375, 0.1337], ["Si", 0.125, 0.625, 0.1337], ["Si", 0.375, 0.875, 0.1337], ["Si", 0.625, 0.125, 0.1337], ["Si", 0.875, 0.375, 0.1337], ["Si", 0.625, 0.625, 0.1337], ["Si", 0.875, 0.875, 0.1337], ["Si", 0.0028, 0.0008, 0.0885], ["Si", 0.2504, 0.2472, 0.0896], ["Si", 0.0057, 0.4977, 0.0892], ["Si", 0.2493, 0.7484, 0.0885], ["Si", 0.5055, 0.9974, 0.0888], ["Si", 0.7505, 0.247, 0.0873], ["Si", 0.5055, 0.4981, 0.0875], ["Si", 0.7505, 0.7451, 0.0886], ["Si", 0.1283, 0.37, 0.0433], ["Si", 0.3795, 0.1257, 0.0462], ["Si", 0.1284, 0.8781, 0.0433], ["Si", 0.3776, 0.625, 0.0439], ["Si", 0.6314, 0.3738, 0.0404], ["Si", 0.8794, 0.1224, 0.0418], ["Si", 0.6238, 0.8662, 0.0427], ["Si", 0.8808, 0.6203, 0.0452], ["Si", 0.9881, 0.2664, 0.9968], ["Si", 0.2755, 0.9879, 0.0009], ["Si", 0.9875, 0.7633, 0.0017], ["Si", 0.2759, 0.4758, 0.0017], ["Si", 0.4831, 0.2619, 0.9991], ["Si", 0.7732, 0.9696, 0.0015], ["Si", 0.4755, 0.7665, 0.9961], ["Si", 0.783, 0.4802, 0.9978], ["Ti", 0.3127, 0.2861, 0.6335], ["Ti", 0.7755, 0.7627, 0.7594], ["O", 0.4371, 0.1153, 0.7301], ["O", 0.6042, 0.35, 0.7261], ["Mg", 0.9005, 0.2992, 0.9106], ["Ti", 0.9386, 0.6183, 0.6816], ["O", 0.6729, 0.6355, 0.746], ["O", 0.5466, 0.4609, 0.8949], ["O", 0.2027, 0.3646, 0.7284], ["Ti", 0.0143, 0.3696, 0.7157], ["O", 0.7588, 0.8684, 0.7188], ["O", 0.0905, 0.5176, 0.6845], ["O", 0.8275, 0.7039, 0.6449], ["O", 0.5353, 0.9134, 0.5475], ["O", 0.1513, 0.1583, 0.774], ["O", 0.6104, 0.1074, 0.4607], ["Ti", 0.6214, 0.1162, 0.9109], ["Mg", 0.2076, 0.1629, 0.5476], ["Ti", 0.2269, 0.7644, 0.6678], ["O", 0.9428, 0.9792, 0.6556], ["O", 0.0007, 0.242, 0.6815], ["O", 0.5031, 0.9852, 0.6264], ["O", 0.7567, 0.0029, 0.8691], ["Ti", 0.1466, 0.6388, 0.9133], ["Mg", 0.18, 0.7328, 0.5621], ["O", 0.1691, 0.2477, 0.4912], ["Mg", 0.829, 0.8917, 0.9171], ["Ti", 0.6072, 0.8524, 0.8572], ["O", 0.4939, 0.252, 0.6594], ["O", 0.8527, 0.097, 0.7784], ["O", 0.5241, 0.1847, 0.9559], ["O", 0.6409, 0.4092, 0.8095], ["O", 0.6911, 0.8717, 0.8032], ["Ti", 0.8406, 0.973, 0.8191], ["Ti", 0.9276, 0.8405, 0.6242], ["O", 0.8831, 0.3704, 0.981], ["O", 0.7225, 0.0087, 0.9533], ["O", 0.0078, 0.0286, 0.8339], ["O", 0.9384, 0.698, 0.7342], ["O", 0.0229, 0.5793, 0.8773], ["O", 0.3495, 0.5413, 0.7954], ["Ti", 0.2757, 0.2211, 0.743], ["Mg", 0.9781, 0.2591, 0.4947], ["Ti", 0.9562, 0.5009, 0.5448], ["Ti", 0.0653, 0.8042, 0.7584], ["O", 0.2329, 0.9264, 0.6607], ["O", 0.5477, 0.209, 0.8638], ["O", 0.0384, 0.9427, 0.7362], ["O", 0.2535, 0.7732, 0.4998], ["Mg", 0.4709, 0.0851, 0.5696], ["O", 0.8606, 0.8805, 0.4649], ["O", 0.4834, 0.7579, 0.8455], ["Mg", 0.107, 0.0643, 0.6537], ["Ti", 0.0006, 0.1824, 0.8026], ["O", 0.2855, 0.3043, 0.8794], ["O", 0.1566, 0.3538, 0.6161], ["Ti", 0.1221, 0.9065, 0.8582], ["Ti", 0.653, 0.5905, 0.5317], ["O", 0.1068, 0.5633, 0.5578], ["O", 0.8794, 0.8636, 0.9827], ["O", 0.2421, 0.0468, 0.9538], ["Ti", 0.7402, 0.2788, 0.5588], ["O", 0.3448, 0.8089, 0.5767], ["O", 0.7361, 0.2347, 0.9076], ["O", 0.1142, 0.6254, 0.4585], ["O", 0.7031, 0.1047, 0.6863], ["O", 0.2436, 0.0336, 0.8684], ["Mg", 0.349, 0.9259, 0.9141], ["Mg", 0.7014, 0.8486, 0.5425], ["O", 0.2079, 0.7203, 0.7265], ["O", 0.6252, 0.1659, 0.565], ["O", 0.3753, 0.4405, 0.6378], ["O", 0.0784, 0.1205, 0.5904], ["Mg", 0.372, 0.4377, 0.9158], ["O", 0.2321, 0.6468, 0.6233], ["O", 0.3487, 0.2116, 0.5846], ["Mg", 0.261, 0.5419, 0.7349], ["O", 0.3817, 0.372, 0.9814], ["O", 0.2278, 0.7863, 0.8944], ["O", 0.8677, 0.5678, 0.8051], ["O", 0.232, 0.5263, 0.9536], ["O", 0.742, 0.5513, 0.9557], ["O", 0.9471, 0.5034, 0.6158], ["O", 0.3753, 0.8795, 0.983], ["Mg", 0.3814, 0.0232, 0.674], ["O", 0.9837, 0.8458, 0.886], ["O", 0.5103, 0.7106, 0.9497], ["Ti", 0.65, 0.3585, 0.8658], ["Mg", 0.7562, 0.4695, 0.7599], ["Ti", 0.9544, 0.455, 0.8327], ["Mg", 0.9729, 0.0044, 0.5584], ["Mg", 0.4922, 0.4366, 0.774], ["O", 0.7283, 0.7534, 0.8859], ["O", 0.3224, 0.0336, 0.5296], ["O", 0.3646, 0.379, 0.4642], ["O", 0.5386, 0.53, 0.4929], ["O", 0.1209, 0.4611, 0.8089], ["O", 0.4376, 0.7653, 0.6617], ["O", 0.0501, 0.7456, 0.6588], ["O", 0.6811, 0.442, 0.5654], ["Ti", 0.5769, 0.1917, 0.7071], ["Mg", 0.8573, 0.0214, 0.7121], ["O", 0.2737, 0.5524, 0.8745], ["O", 0.0051, 0.268, 0.8535], ["O", 0.9449, 0.3345, 0.7732], ["O", 0.8723, 0.4708, 0.7059], ["O", 0.9659, 0.4507, 0.4832], ["Ti", 0.1222, 0.516, 0.6204], ["Mg", 0.894, 0.7016, 0.8553], ["O", 0.939, 0.3347, 0.5527], ["O", 0.5183, 0.9722, 0.8909], ["O", 0.0353, 0.2257, 0.9479], ["O", 0.7824, 0.2519, 0.4947], ["Mg", 0.3764, 0.1748, 0.846], ["Mg", 0.7555, 0.5617, 0.6128], ["Ti", 0.383, 0.8898, 0.5186], ["O", 0.8231, 0.4197, 0.8704], ["O", 0.439, 0.5261, 0.7165], ["Mg", 0.7118, 0.072, 0.6197], ["O", 0.2593, 0.169, 0.6771], ["O", 0.3613, 0.2937, 0.7923], ["O", 0.1685, 0.8096, 0.8112], ["O", 0.8127, 0.2201, 0.6077], ["Mg", 0.3188, 0.6951, 0.8355], ["O", 0.036, 0.8412, 0.578], ["O", 0.6082, 0.697, 0.5762], ["Mg", 0.6276, 0.6182, 0.9166], ["Ti", 0.5119, 0.4317, 0.6733], ["Ti", 0.4841, 0.8208, 0.6064], ["O", 0.6919, 0.7326, 0.491], ["Mg", 0.5551, 0.6672, 0.6983], ["O", 0.8278, 0.6101, 0.5452], ["Mg", 0.1785, 0.1719, 0.9115], ["Ti", 0.2646, 0.4289, 0.8305], ["O", 0.0551, 0.6998, 0.96], ["O", 0.9884, 0.0628, 0.4966], ["Mg", 0.9851, 0.2688, 0.6128], ["O", 0.9134, 0.8177, 0.8015], ["O", 0.6218, 0.5393, 0.6554], ["O", 0.4452, 0.9077, 0.4634], ["O", 0.8062, 0.9335, 0.5845]]}, "definitions": "The barrier for holes is the channel's valence edge less the insulator's, and that for electrons is the insulator's conduction edge less the channel's. By our own rule, the glass's valence edge passes over one filled level for every 20 anions, which in oxides usually puts it 0.2 to 0.7 eV under the highest, and with nitrogen can put it further. Its conduction edge passes over up to as many empty levels that are spread over fewer than ten atoms.", "run_times": ["r²SCAN and HSE06 on the channel's crystal in our DFT code (8 atoms): 26 s on 16 vCPUs (Intel Xeon).", "melt, quench and vibrations of the glass with PET-MAD, 6 runs (115 atoms): 2,374 to 3,459 s each on 4 vCPUs (AMD EPYC).", "r²SCAN relaxation of the glass in our DFT code, 6 runs (115 atoms): 113 to 442 s each on 16 vCPUs (AMD EPYC, Intel Xeon).", "levels of the glass in our DFT code, once with HSE06 and twice with dielectric-dependent PBE0, 6 runs (115 atoms): 313 to 863 s each on 16 vCPUs (AMD EPYC, Intel Xeon).", "melt and quench of the insulator on the channel with PET-MAD, 10 runs (229 atoms): 734 to 1,355 s each on 16 vCPUs (AMD EPYC, Intel Xeon).", "r²SCAN relaxation of the stack in our DFT code, 10 runs (229 atoms): 130 to 315 s each on 16 vCPUs (AMD EPYC, Intel Xeon)."]}